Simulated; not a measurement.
{"formula": "P2S7", "space_group": "P2_1/c", "property": "surface energy and band edges", "of": {"face": "(0 1 0)", "termination": "S, with S at 0.28 Å, S at 0.54 Å, S at 0.81 Å and S at 0.93 Å beneath it as cut"}, "method": {"name": "r²SCAN+rVV10 on a slab, with HSE06 for the band edges that are marked so", "program": "dft", "known_error": "In our tests on ten faces, ionisation energies were on average 0.4 eV off in HSE06 and 0.8 in r²SCAN, and up to 1.1 and 1.7 too low (MgO), and seven faces' affinities 0.3 and 0.4 eV off on average, and up to 0.9 and 1.2; the surface energy is untested."}, "notes": ["Layers, chains or molecules can stay where the learned potential left them, with forces under the limit, so the outer atoms' moves are unsure.", "The cut breaks no bond between nearest neighbours.", "The slab is bare and stoichiometric. A learned potential (PET-OMat) chose its cut and starting positions, from which r²SCAN+rVV10 relaxed it, with its middle held. A reconstruction may have been missed.", "The remaining notes are on the crystal's structure and ground state.", "The gap in r²SCAN+rVV10 is typically 20 to 30% too narrow, by our tests."], "values": {"surface_energy_J_per_m2": 0.12, "ionisation_energy_eV": 6.4, "electron_affinity_eV": 4.15, "ionisation_energy_hse06_eV": 6.77, "electron_affinity_hse06_eV": 3.8, "gap_at_face_eV": 2.26, "tensile_surface_stress_averaged_over_directions_N_per_m": 0.0, "outer_atoms_move_out_from_slab_middle_A": {"S": 0.01}}, "structure": {"cell": {"a": 6.506, "b": 10.755, "c": 12.64, "beta": 93.64}, "sites": [["P", "4e", 0.02, 0.1824, 0.1005], ["P", "4e", 0.3432, 0.7059, 0.8197], ["S", "4e", 0.0325, 0.6461, 0.8224], ["S", "4e", 0.0766, 0.2204, 0.9414], ["S", "4e", 0.1533, 0.6571, 0.1058], ["S", "4e", 0.2336, 0.0708, 0.1548], ["S", "4e", 0.2875, 0.6205, 0.3942], ["S", "4e", 0.404, 0.7404, 0.6605], ["S", "4e", 0.4476, 0.0969, 0.6187]], "relaxed_in": "r²SCAN+rVV10", "starting_structure": "a calculated one from the Materials Project", "slab": {"atoms": 72, "thickness_A": 21.5, "surface_cell": {"a": 6.51, "b": 12.64, "gamma": 86.4}}}, "ground_state": {"method": "r²SCAN+rVV10", "program": "dft", "energy_above_hull_meV_per_atom": 0, "magnetic_order": "none"}, "run_times": {"this_property": ["The learned potential PET-OMat, first guess at the structure, which DFT may not use (36 atoms): 12 s on 4 vCPUs (AMD EPYC).", "The learned potential PET-OMat, screening and relaxations of candidate slabs, 4 runs: from 3.5 min (at most 128 atoms, 1 face) to 8.2 min (at most 128 atoms, 12 faces) on 16 vCPUs, summing to 22 min.", "r²SCAN+rVV10 relaxation in a fixed cell, 8 runs (cell with vacuum): from 21 s (36 atoms, 6 k-points, 8 steps) to 1.9 min (108 atoms, 4 k-points, 7 steps) on 16 vCPUs (AMD EPYC), summing to 10 min.", "r²SCAN+rVV10 single point, 14 runs: from 12 s (36 atoms, 24 k-points) to 62 s (108 atoms, 4 k-points, cell with vacuum) on 16 vCPUs (AMD EPYC), summing to 6.8 min.", "r²SCAN+rVV10 single point (36 atoms, 2 k-points, cell with vacuum): 24 s on 4 vCPUs (AMD EPYC).", "r²SCAN+rVV10 single point with band energies, 6 runs: from 8 s (36 atoms, 18 k-points, bands at 1 k-point) to 2.4 min (108 atoms, 4 k-points, bands at 12 k-points, cell with vacuum) on 16 vCPUs (AMD EPYC), summing to 7.0 min.", "HSE06 single point with band energies (36 atoms, 8 k-points, bands at 2 k-points): 34 s on 32 vCPUs (AMD EPYC).", "HSE06 single point, 2 runs (cell with vacuum): 88 s (36 atoms, 2 k-points) and 6.2 min (72 atoms, 1 k-point) on 16 vCPUs (AMD EPYC).", "HSE06 single point, 2 runs (72 atoms, 2 k-points, cell with vacuum): 18 to 26 min each on 32 vCPUs (AMD EPYC).", "Together these used 38 vCPU-hours.", "These runs were for 4 cuts of its faces together."]}}